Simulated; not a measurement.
{"formula": "RbAcPd6O8", "space_group": "Pm-3", "property": "optical response and colour of a metal", "method": {"name": "r²SCAN", "program": "dft", "known_error": "In our tests on 21 metals, its reflectance near 633 nm missed the measured one by 4 percentage points in the median, but by 19 to 28 in copper, TiN and AuAl₂, and in an earlier test by 38 in VN."}, "notes": ["The spectrum is that of independent particles, without local fields or spin–orbit coupling. The free electrons' damping isn't calculated, but taken as 0.1 eV. The transitions between bands are smeared by 0.1 eV, and their lifetimes, which would smooth peaks and dips, are left out.", "A reflectance is a flat surface's at normal incidence, and the colour is that of its mirror reflection in daylight. They and ε are means over polarisations. The film is free-standing and has that mean ε, and the sunlight is AM1.5G. The sphere is far smaller than the wavelength, and a value for a range is a mean over photon energy. The dip is the lowest clear local minimum from 390 to 750 nm, and its place is only rough."], "caution": "Some of these results are doubtful; see the notes after them.", "values": {"unscreened_plasma_energy_of_free_electrons_eV": null, "lowest_plasmon_eV": null, "interband_onset_eV": null, "reflectance_percent": {"450 nm": 37, "550 nm": 33, "633 nm": 33, "650 nm": 37}, "permittivity_at_633_nm": {"ε1": 2.1, "ε2": 7.5}, "dip_in_reflectance": {"wavelength_nm": 610, "reflectance_percent": 31}, "interband_ε2": {"0.5 eV": 16, "0.75 eV": 9.7, "1 eV": 17, "1.25 eV": 16, "1.5 eV": 15, "2 eV": 7.3, "3 eV": 6.8, "5 eV": 5.0}, "colour_CIELAB": {"L*": 65, "a*": -1, "b*": -5, "C*": 5}, "sunlight_absorbed_by_an_opaque_piece_percent": 60, "daylight_through_a_10_nm_film_percent": 45, "absorption_of_a_small_sphere_in_water_um2_per_um3": {"400 to 700 nm": 22, "700 to 1350 nm": 6.7}, "mean_interband_ε2_from_800_to_2500_nm": 14}, "structure": {"cell": {"a": 5.94}, "sites": [["Rb", "1a", 0, 0, 0], ["Ac", "1b", 0.5, 0.5, 0.5], ["Pd", "6f", 0.2471, 0, 0.5], ["O", "8i", 0.2553, 0.2553, 0.2553]], "relaxed_in": "r²SCAN", "starting_structure": "a guess, made by putting other elements into a known structure and scaling its cell"}, "ground_state": {"method": "r²SCAN", "program": "dft", "energy_above_hull_meV_per_atom": 62, "magnetic_order": "none"}, "notes_on_the_results": {"notes": ["In this method it is a semimetal, whose few free carriers depend on how the Fermi level is smeared. Their plasma energy comes out about 1.0 eV, which is too rough to count as a value, and the plasmon gets none either.", "Up to 8 eV, the mean ε₂ of the transitions between bands has local peaks of 20 at 1.1 eV, 10 at 2.5 eV and 5.5 at 5.4 eV. It is already over 1 at 0.3 eV, the lowest energy that is looked at, so no onset is given.", "Between 0.5 and 5 eV, a small sphere of it in water absorbs with its most prominent peak at 3.92 eV, where its cross-section for each volume is 39 μm² per μm³ and ε is 1.7 + 4.2i. The sphere's plasmon needs ε₁ near −3.5 and a small ε₂.", "The remaining notes are on the crystal's structure and ground state.", "The ground state's bands, in r²SCAN, touch or overlap only slightly, and that functional can close a real gap."]}, "run_times": {"this_property": ["r²SCAN single point with independent-particle optics (16 atoms, 250 k-points, 108 empty bands, k·p interpolation between the k-points): 39 min on 4 vCPUs (Intel Xeon)."]}}